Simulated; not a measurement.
{"formula": "CuZr2S4", "space_group": "Fd-3m", "property": "surface energy and work function", "of": {"face": "(1 0 0)", "terminations": ["half a plane of Cu, with Zr2S4 at 1.30 Å beneath it as cut", "half a plane of Cu, with Zr2S4 at 1.30 Å beneath it as cut"]}, "method": {"name": "r²SCAN on a slab", "program": "dft", "known_error": "In our r²SCAN tests, work functions were 0.2 eV too low on average and up to 0.7 (37 faces of 16 crystals), and five elements' mean surface energies within 21% of measurement; compounds' are untested."}, "notes": ["The surface stress is rough: in our test on one face of a metal, it went from 0.8 to 1.9 N/m with the mesh and the thickness.", "The cut leaves half of one plane on each side, and a face that ends in a whole plane can have very different values.", "The cut breaks 7.4 Zr–S (2.59 Å) and 3.7 Cu–S (2.28 Å) bonds per nm², for the two new faces together.", "The slab's two sides end in the same planes, but their atoms may lie differently, so its energy and stress are their means, and any pair of numbers has one for each.", "The slab is bare and stoichiometric. A learned potential (PET-OMat) chose its cut and starting positions, from which r²SCAN relaxed it, with its middle held. A reconstruction may have been missed, and no other thickness was tried."], "caution": "Some of these results are doubtful; see the notes after them.", "structure": {"origin_choice": 2, "cell": {"a": 10.405}, "sites": [["Cu", "8a", 0.125, 0.125, 0.125], ["Zr", "16d", 0.5, 0.5, 0.5], ["S", "32e", 0.2514, 0.2514, 0.2514]], "relaxed_in": "r²SCAN", "starting_structure": "a calculated one from the Materials Project", "slab": {"atoms": 56, "thickness_A": 10.4, "surface_cell": {"a": 7.36, "b": 14.71, "gamma": 90.0}}}, "values": {"mean_surface_energy_J_per_m2": 0.65, "work_function_eV": [4.19, 4.2], "mean_tensile_surface_stress_averaged_over_directions_N_per_m": 0.2, "outer_atoms_move_out_from_slab_middle_A": [{"Cu": -1.77}, {"Cu": -1.76}]}, "ground_state": {"method": "r²SCAN", "program": "dft", "energy_above_hull_meV_per_atom": 0, "magnetic_order": "none"}, "notes_on_the_results": {"notes": ["Relaxing moves Cu atoms by up to 1.8 Å, so the values are of a face that has rearranged, and may no longer end as it was cut.", "Another cut of this face gives 0.67 J/m², as the mean of its two sides."]}, "run_times": {"this_property": ["The learned potential PET-OMat, first guess at the structure, which DFT may not use (14 atoms): 11 s on 4 vCPUs (AMD EPYC).", "The learned potential PET-OMat, screening and relaxations of candidate slabs, 3 runs (at most 112 atoms): from 86 s (1 face) to 6.1 min (8 faces) on 16 vCPUs (AMD EPYC), summing to 9.5 min.", "r²SCAN relaxation in a fixed cell, 7 runs (cell with vacuum): from 25 s (28 atoms, 25 k-points, 5 steps) to 92 s (42 atoms, 20 k-points, 7 steps) on 16 vCPUs (AMD EPYC), summing to 7.3 min.", "r²SCAN single point, 10 runs: from 26 s (28 atoms, 64 k-points, cell with vacuum) to 2.4 min (28 atoms, 440 k-points) on 16 vCPUs (AMD EPYC), summing to 11 min.", "r²SCAN single point, 2 runs (14 atoms): 73 s (704 k-points) and 86 s (832 k-points) on 4 vCPUs (AMD EPYC).", "Together these used 7.6 vCPU-hours.", "These runs were for 7 cuts of its faces together."]}}